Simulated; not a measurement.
{"formula": "LiMnAsO4", "space_group": "Pnma", "property": "band gap", "method": {"name": "HSE06, without phonons or spin–orbit coupling", "program": "dft", "known_error": "In our tests on eight chalcogenides of divalent manganese, HSE06 missed the measured gap by 0.3 eV on average, and was about 1 eV too narrow in the one oxide."}, "notes": ["Excitations within a partly filled d shell can absorb light far below this gap.", "Coordinates of k are in the reciprocal axes of the conventional cell.", "The remaining notes are on the crystal's structure and ground state.", "r²SCAN+U can choose the wrong magnetic order, or give one to a crystal that really has none."], "values": {"band_gap_eV": 3.76, "gap_type": "indirect", "valence_top_at": "zone-boundary point k = (0, 0.5, 0)", "conduction_bottom_at": "Γ", "least_direct_gap_eV": 3.9, "least_direct_gap_at": "Γ", "sizes_of_the_largest_moments_within_atomic_spheres_μB": {"Mn": 4.25}}, "structure": {"cell": {"a": 10.734, "b": 6.164, "c": 4.916}, "sites": [["Li", "4a", 0, 0, 0], ["Mn", "4c", 0.2229, 0.25, 0.484], ["As", "4c", 0.41, 0.25, 0.9249], ["O", "4c", 0.0538, 0.25, 0.7169], ["O", "4c", 0.407, 0.25, 0.2657], ["O", "8d", 0.1639, 0.5358, 0.2753]], "relaxed_in": "r²SCAN+U (U = 1.7 eV on Mn)", "starting_structure": "a calculated one from the Materials Project"}, "ground_state": {"method": "r²SCAN+U", "program": "dft", "energy_above_hull_meV_per_atom": 0, "band_gap_eV": 2.7, "magnetic_order": "antiferromagnetic"}, "run_times": {"this_property": ["HSE06 single point with band energies (28 atoms, 30 k-points, bands at 6 k-points, spin-polarised): 86 s on 16 vCPUs (AMD EPYC)."]}}